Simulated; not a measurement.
{"material": "amorphous Mg₁O₀.₈₆N₀.₁ on Si", "family": "amorphous insulators on silicon, germanium and other cubic channels", "design": {"channel": "Si", "host": "Mg", "guest": null, "share": 0.3, "nitrogen": 0.1}, "what": "one periodic stack of amorphous Mg₁O₀.₈₆N₀.₁ and Si(001), with two interfaces", "formula": "Mg76N8O80Si88", "method": "A stack is periodic, with two abrupt interfaces on Si(001), and has no native oxide, interlayer, hydrogen or fixed charge. The insulator has just enough extra anions to take the electrons of the faces' cut bonds. The insulator was melted and quenched between the faces by the learned potential PET-MAD, with every mass set to 25 u, under restraints that keep the channel whole, its back bonds free of anions, the anions apart and the film unpolarised. Then r²SCAN relaxed it for up to about eight steps at one k-point, with the channel's inner planes held, and lined up the two sides by the potentials at their atoms. The insulator's edges are medians over 6 cells of the glass alone, which PET-MAD quenched and r²SCAN relaxed. They are from PBE0 with 1/ε∞ of exact exchange, in one snapshot of PET-MAD's zero-point and 300 K vibrations. The channel's edges are HSE06's at r²SCAN's lattice, with the valence edge raised as spin–orbit coupling raises r²SCAN's. The code is our DFT code, but for the channel's lattice and spin–orbit shift and the glass's ε∞, which are VASP's.", "check_against_measurements": {"summary": "This method failed its check, against internal photoemission from one group on 12 channels and photoemission from seven groups on silicon. Between channels, a change in the insulator's conduction edge over the channel's valence edge was 0.68 eV off (root mean square), where 0.5 was allowed and predicting no change gives 0.70. A change of insulator was 0.69 eV off for electrons, against 0.64, and 0.87 for holes, against 0.92. Without silica, both were about twice as far off as predicting no change. Against internal photoemission, the conduction edges of insulators other than silica lay 0.5 eV too low on silicon, on average, and 0.5 eV too high on germanium. Barriers for holes were 0.7 eV too high on average, and Al₂O₃'s and HfO₂'s on silicon 0.9 to 2.3 eV too high. Nine of the alloy channels weren't compared, SiGe among them. The channel's gap, which the barrier for electrons subtracts, is unchecked, as are the density, the permittivity and the bonds.", "properties": {}}, "caveats": ["The potential feels no long-range field, and it sets where the ions near the interface end up, and so the interface's dipole. Melting eight pairs again in r²SCAN moved their mean barriers by up to 0.7 eV, and the standard errors leave that out.", "A stack has a gap if r²SCAN gives it over 0.3 eV at its one k-point. The others are averaged in, and the mean is unsound if they are the majority.", "By our own rule, a cell is partly crystallised if its cations' strongest Bragg peak is over half a perfect crystal's. Glassy ones have 0.15 to 0.4 of it, and some lie between.", "The hybrid's gaps of these glasses can miss those of real films by about 2 eV either way. Silica's is 9.9 eV against a measured 8.9 (Afanas'ev and Stesmans, 2000)."], "against_photoemission": "This very pair wasn't compared. In the check's MgO on Si, the insulator's conduction edge over the channel's valence edge is 0.80 eV below one group's measured value, and the barrier for holes is 0.31 eV above what follows from that group's gap of the insulator. Nitrogen moves the valence edge, and this design may miss by another amount.", "this_stack": {"electron_barrier_ev": 1.003, "hole_barrier_ev": 2.066, "r2scan_gap_at_one_k_point_ev": 1.058}, "mean_of_all_stacks": {"electron_barrier_ev": 0.842, "hole_barrier_ev": 2.226, "percent_with_a_gap": 100.0}, "partly_crystallised": false, "strongest_bragg_peak_of_the_cations": 0.223, "mean_atom_of_the_channel_faces": {"bonds_to_insulator_anions": 2.0, "bonds_to_insulator_cations": 0.312, "bonds_along_the_face": 0.0, "share_with_under_four_bonds": 0.0}, "largest_force_left_ev_angstrom": 0.138, "quench_ps": 13.8, "structure_from_learned_potential": {"lattice_angstrom": [[10.88, 0.0, 0.0], [0.0, 10.88, 0.0], [0.0, 0.0, 32.623]], "sites_fractional": [["Si", 0.0335, 0.0138, 0.4175], ["Si", 0.23, 0.2349, 0.4101], ["Si", 0.9708, 0.5012, 0.4193], ["Si", 0.2844, 0.7648, 0.415], ["Si", 0.4663, 0.9958, 0.4131], ["Si", 0.791, 0.2691, 0.4241], ["Si", 0.5406, 0.5289, 0.4292], ["Si", 0.7229, 0.7436, 0.4145], ["Si", 0.1176, 0.3882, 0.3772], ["Si", 0.3663, 0.1276, 0.3686], ["Si", 0.1335, 0.8701, 0.3751], ["Si", 0.3927, 0.6161, 0.3789], ["Si", 0.634, 0.3765, 0.3832], ["Si", 0.8841, 0.1255, 0.378], ["Si", 0.6157, 0.8837, 0.3744], ["Si", 0.8634, 0.6293, 0.3741], ["Si", 0.0017, 0.2538, 0.3343], ["Si", 0.2461, 0.9961, 0.3306], ["Si", 0.9993, 0.7495, 0.3343], ["Si", 0.2535, 0.5036, 0.3357], ["Si", 0.5069, 0.2566, 0.3353], ["Si", 0.7517, 0.0045, 0.3352], ["Si", 0.4998, 0.7492, 0.3336], ["Si", 0.7461, 0.4959, 0.3342], ["Si", 0.125, 0.125, 0.2918], ["Si", 0.375, 0.375, 0.2918], ["Si", 0.125, 0.625, 0.2918], ["Si", 0.375, 0.875, 0.2918], ["Si", 0.625, 0.125, 0.2918], ["Si", 0.875, 0.375, 0.2918], ["Si", 0.625, 0.625, 0.2918], ["Si", 0.875, 0.875, 0.2918], ["Si", 0.0, 0.0, 0.2501], ["Si", 0.25, 0.25, 0.2501], ["Si", 0.0, 0.5, 0.2501], ["Si", 0.25, 0.75, 0.2501], ["Si", 0.5, 0.0, 0.2501], ["Si", 0.75, 0.25, 0.2501], ["Si", 0.5, 0.5, 0.2501], ["Si", 0.75, 0.75, 0.2501], ["Si", 0.125, 0.375, 0.2084], ["Si", 0.375, 0.125, 0.2084], ["Si", 0.125, 0.875, 0.2084], ["Si", 0.375, 0.625, 0.2084], ["Si", 0.625, 0.375, 0.2084], ["Si", 0.875, 0.125, 0.2084], ["Si", 0.625, 0.875, 0.2084], ["Si", 0.875, 0.625, 0.2084], ["Si", 0.0, 0.25, 0.1667], ["Si", 0.25, 0.0, 0.1667], ["Si", 0.0, 0.75, 0.1667], ["Si", 0.25, 0.5, 0.1667], ["Si", 0.5, 0.25, 0.1667], ["Si", 0.75, 0.0, 0.1667], ["Si", 0.5, 0.75, 0.1667], ["Si", 0.75, 0.5, 0.1667], ["Si", 0.125, 0.125, 0.1251], ["Si", 0.375, 0.375, 0.1251], ["Si", 0.125, 0.625, 0.1251], ["Si", 0.375, 0.875, 0.1251], ["Si", 0.625, 0.125, 0.1251], ["Si", 0.875, 0.375, 0.1251], ["Si", 0.625, 0.625, 0.1251], ["Si", 0.875, 0.875, 0.1251], ["Si", 0.0022, 0.9931, 0.0832], ["Si", 0.2519, 0.2542, 0.0822], ["Si", 0.0027, 0.4982, 0.082], ["Si", 0.25, 0.7513, 0.0825], ["Si", 0.497, 0.0007, 0.0845], ["Si", 0.7511, 0.2505, 0.0834], ["Si", 0.4927, 0.5026, 0.0829], ["Si", 0.7493, 0.7523, 0.0834], ["Si", 0.1376, 0.3851, 0.0382], ["Si", 0.3795, 0.126, 0.0415], ["Si", 0.1208, 0.8663, 0.0387], ["Si", 0.3661, 0.6244, 0.0392], ["Si", 0.6222, 0.3782, 0.0431], ["Si", 0.8743, 0.116, 0.0431], ["Si", 0.6193, 0.8773, 0.0431], ["Si", 0.8715, 0.6233, 0.042], ["Si", 0.016, 0.2347, 0.0069], ["Si", 0.2307, 0.02, 0.0032], ["Si", 0.0018, 0.7258, 0.9964], ["Si", 0.2253, 0.5435, 0.9871], ["Si", 0.5243, 0.2358, 0.0005], ["Si", 0.7237, 0.017, 0.0007], ["Si", 0.5192, 0.7284, 0.0026], ["Si", 0.7257, 0.5188, 0.0003], ["O", 0.2256, 0.0393, 0.508], ["Mg", 0.1544, 0.4222, 0.5576], ["O", 0.0082, 0.5844, 0.4595], ["O", 0.3496, 0.7054, 0.6091], ["Mg", 0.173, 0.1982, 0.4897], ["Mg", 0.4148, 0.1448, 0.7919], ["O", 0.0467, 0.9608, 0.8141], ["O", 0.6693, 0.0532, 0.6651], ["O", 0.538, 0.5857, 0.674], ["O", 0.124, 0.132, 0.9918], ["Mg", 0.5847, 0.1896, 0.7037], ["O", 0.5059, 0.5319, 0.7845], ["O", 0.7847, 0.4198, 0.5377], ["Mg", 0.0615, 0.9701, 0.524], ["Mg", 0.0934, 0.0936, 0.7082], ["O", 0.991, 0.1831, 0.7513], ["O", 0.3746, 0.9125, 0.6637], ["O", 0.2959, 0.2753, 0.4527], ["O", 0.9964, 0.478, 0.6769], ["Mg", 0.7117, 0.2557, 0.5238], ["O", 0.031, 0.701, 0.7322], ["Mg", 0.9981, 0.1687, 0.5662], ["O", 0.7257, 0.4363, 0.6481], ["O", 0.7403, 0.9555, 0.956], ["Mg", 0.1434, 0.55, 0.7051], ["Mg", 0.2006, 0.7699, 0.741], ["O", 0.0888, 0.7734, 0.879], ["N", 0.6297, 0.6497, 0.4426], ["O", 0.8388, 0.7477, 0.5288], ["Mg", 0.1978, 0.0178, 0.7836], ["Mg", 0.1125, 0.2968, 0.7831], ["Mg", 0.824, 0.4032, 0.6953], ["O", 0.2896, 0.563, 0.541], ["Mg", 0.9642, 0.4635, 0.9491], ["Mg", 0.5178, 0.0354, 0.5103], ["O", 0.0366, 0.4708, 0.7968], ["Mg", 0.4083, 0.1481, 0.876], ["O", 0.8597, 0.6691, 0.8174], ["O", 0.273, 0.2475, 0.9023], ["Mg", 0.4691, 0.2652, 0.4664], ["N", 0.2893, 0.6698, 0.6971], ["Mg", 0.3347, 0.5241, 0.6035], ["O", 0.274, 0.9953, 0.9558], ["Mg", 0.948, 0.7645, 0.4787], ["Mg", 0.7941, 0.916, 0.5534], ["Mg", 0.8234, 0.0821, 0.7061], ["Mg", 0.8003, 0.3719, 0.5981], ["O", 0.0377, 0.0661, 0.9026], ["Mg", 0.3625, 0.9997, 0.7139], ["O", 0.5821, 0.8268, 0.6233], ["O", 0.7591, 0.1955, 0.8986], ["Mg", 0.2376, 0.8189, 0.8465], ["Mg", 0.8425, 0.2887, 0.7681], ["O", 0.4944, 0.4515, 0.4698], ["Mg", 0.7823, 0.1246, 0.6198], ["N", 0.293, 0.5379, 0.9411], ["O", 0.7938, 0.8251, 0.4501], ["O", 0.2134, 0.3932, 0.6137], ["O", 0.47, 0.7757, 0.9593], ["O", 0.6608, 0.9358, 0.5139], ["O", 0.8275, 0.8819, 0.8787], ["O", 0.2645, 0.7181, 0.7959], ["O", 0.2411, 0.4449, 0.7426], ["Mg", 0.5486, 0.42, 0.6483], ["O", 0.0705, 0.7624, 0.6217], ["O", 0.1984, 0.9488, 0.7305], ["O", 0.0251, 0.4805, 0.8933], ["Mg", 0.1408, 0.0785, 0.854], ["O", 0.5208, 0.0137, 0.8952], ["Mg", 0.3171, 0.2514, 0.6372], ["Mg", 0.9497, 0.6442, 0.6516], ["Mg", 0.6752, 0.5088, 0.8963], ["O", 0.257, 0.182, 0.7644], ["O", 0.2761, 0.453, 0.84], ["Mg", 0.9758, 0.6961, 0.5685], ["Mg", 0.752, 0.5935, 0.5525], ["N", 0.5802, 0.8234, 0.8082], ["Mg", 0.2806, 0.0334, 0.5667], ["O", 0.4865, 0.2895, 0.9574], ["O", 0.6644, 0.6842, 0.8982], ["Mg", 0.9153, 0.8383, 0.7168], ["O", 0.3707, 0.8872, 0.4322], ["Mg", 0.4963, 0.7714, 0.5742], ["Mg", 0.6999, 0.0234, 0.9014], ["O", 0.9262, 0.2463, 0.6174], ["O", 0.2425, 0.7214, 0.4603], ["O", 0.7564, 0.1942, 0.466], ["Mg", 0.704, 0.6188, 0.6499], ["Mg", 0.8069, 0.0131, 0.4778], ["Mg", 0.9222, 0.5046, 0.8434], ["O", 0.0375, 0.5497, 0.5423], ["Mg", 0.7341, 0.8804, 0.6485], ["Mg", 0.9187, 0.1788, 0.8688], ["O", 0.8847, 0.3857, 0.4395], ["Mg", 0.766, 0.2667, 0.9524], ["O", 0.5077, 0.0636, 0.7453], ["Mg", 0.5141, 0.2515, 0.5766], ["O", 0.4038, 0.1249, 0.6005], ["Mg", 0.2446, 0.7407, 0.5627], ["Mg", 0.715, 0.7622, 0.8459], ["O", 0.9651, 0.9888, 0.6829], ["Mg", 0.4543, 0.6467, 0.9113], ["O", 0.5003, 0.0795, 0.4523], ["O", 0.6532, 0.1519, 0.9886], ["Mg", 0.6818, 0.2628, 0.8468], ["Mg", 0.2089, 0.5387, 0.7948], ["Mg", 0.6352, 0.9435, 0.7664], ["Mg", 0.291, 0.29, 0.718], ["Mg", 0.9627, 0.8106, 0.8362], ["Mg", 0.1406, 0.6208, 0.9102], ["Mg", 0.4698, 0.9112, 0.8475], ["O", 0.8093, 0.9568, 0.7505], ["Mg", 0.9341, 0.5881, 0.7656], ["O", 0.0684, 0.2369, 0.8398], ["O", 0.8379, 0.6183, 0.6042], ["O", 0.7453, 0.4385, 0.8447], ["Mg", 0.6692, 0.7597, 0.4958], ["Mg", 0.9889, 0.8963, 0.9122], ["Mg", 0.2317, 0.7835, 0.6513], ["O", 0.6343, 0.6344, 0.9883], ["Mg", 0.9141, 0.0559, 0.7878], ["Mg", 0.4492, 0.6989, 0.7962], ["Mg", 0.1529, 0.6129, 0.499], ["O", 0.1783, 0.2169, 0.676], ["Mg", 0.0667, 0.3325, 0.6455], ["N", 0.3121, 0.0176, 0.835], ["O", 0.5035, 0.4786, 0.8889], ["O", 0.5852, 0.6558, 0.5391], ["Mg", 0.1721, 0.1371, 0.9338], ["O", 0.8969, 0.0475, 0.5301], ["O", 0.1267, 0.132, 0.4293], ["O", 0.6891, 0.2258, 0.5841], ["O", 0.1079, 0.0235, 0.5839], ["N", 0.0804, 0.6047, 0.9754], ["O", 0.5029, 0.2467, 0.8335], ["O", 0.9481, 0.288, 0.9656], ["O", 0.7702, 0.459, 0.9545], ["O", 0.812, 0.1783, 0.8162], ["O", 0.1062, 0.789, 0.5249], ["Mg", 0.685, 0.5219, 0.7917], ["N", 0.4457, 0.3044, 0.6834], ["Mg", 0.3839, 0.3879, 0.9227], ["O", 0.93, 0.793, 0.9584], ["O", 0.378, 0.8785, 0.5435], ["Mg", 0.9474, 0.4223, 0.5104], ["Mg", 0.4699, 0.5167, 0.5292], ["Mg", 0.7627, 0.7872, 0.933], ["O", 0.3792, 0.7845, 0.8809], ["Mg", 0.2828, 0.8789, 0.4906], ["O", 0.5295, 0.2147, 0.5193], ["O", 0.8116, 0.7432, 0.6784], ["Mg", 0.5039, 0.9979, 0.6334], ["Mg", 0.1585, 0.3634, 0.8704], ["O", 0.9939, 0.9506, 0.4611], ["Mg", 0.4048, 0.9055, 0.9268], ["Mg", 0.007, 0.9407, 0.6252], ["Mg", 0.4479, 0.4267, 0.8332], ["O", 0.7549, 0.2424, 0.7174], ["O", 0.4797, 0.4264, 0.5885], ["Mg", 0.4113, 0.5276, 0.7174], ["N", 0.0692, 0.2905, 0.5267], ["O", 0.8066, 0.4665, 0.7528], ["Mg", 0.451, 0.7366, 0.6615], ["O", 0.8364, 0.9547, 0.608]]}, "structure_after_r2scan": {"lattice_angstrom": [[10.88, 0.0, 0.0], [0.0, 10.88, 0.0], [0.0, 0.0, 32.623]], "sites_fractional": [["Si", 0.0347, 0.013, 0.4166], ["Si", 0.2292, 0.2348, 0.4096], ["Si", 0.9701, 0.4992, 0.4183], ["Si", 0.2848, 0.7653, 0.4146], ["Si", 0.4653, 0.9961, 0.4124], ["Si", 0.7907, 0.2675, 0.4227], ["Si", 0.541, 0.5288, 0.4278], ["Si", 0.7233, 0.7443, 0.4139], ["Si", 0.1182, 0.3891, 0.3769], ["Si", 0.3656, 0.128, 0.3681], ["Si", 0.134, 0.8688, 0.3748], ["Si", 0.3928, 0.6165, 0.3788], ["Si", 0.6351, 0.3764, 0.3827], ["Si", 0.8842, 0.1239, 0.3775], ["Si", 0.6158, 0.8846, 0.3743], ["Si", 0.864, 0.6298, 0.374], ["Si", 0.0023, 0.2536, 0.3341], ["Si", 0.2459, 0.9955, 0.3303], ["Si", 0.9995, 0.749, 0.3339], ["Si", 0.2541, 0.5045, 0.3352], ["Si", 0.5072, 0.2567, 0.335], ["Si", 0.7514, 0.0039, 0.3346], ["Si", 0.4998, 0.7496, 0.3334], ["Si", 0.747, 0.4965, 0.3337], ["Si", 0.125, 0.125, 0.2918], ["Si", 0.375, 0.375, 0.2918], ["Si", 0.125, 0.625, 0.2918], ["Si", 0.375, 0.875, 0.2918], ["Si", 0.625, 0.125, 0.2918], ["Si", 0.875, 0.375, 0.2918], ["Si", 0.625, 0.625, 0.2918], ["Si", 0.875, 0.875, 0.2918], ["Si", 0.0, 0.0, 0.2501], ["Si", 0.25, 0.25, 0.2501], ["Si", 0.0, 0.5, 0.2501], ["Si", 0.25, 0.75, 0.2501], ["Si", 0.5, 0.0, 0.2501], ["Si", 0.75, 0.25, 0.2501], ["Si", 0.5, 0.5, 0.2501], ["Si", 0.75, 0.75, 0.2501], ["Si", 0.125, 0.375, 0.2084], ["Si", 0.375, 0.125, 0.2084], ["Si", 0.125, 0.875, 0.2084], ["Si", 0.375, 0.625, 0.2084], ["Si", 0.625, 0.375, 0.2084], ["Si", 0.875, 0.125, 0.2084], ["Si", 0.625, 0.875, 0.2084], ["Si", 0.875, 0.625, 0.2084], ["Si", 0.0, 0.25, 0.1667], ["Si", 0.25, 0.0, 0.1667], ["Si", 0.0, 0.75, 0.1667], ["Si", 0.25, 0.5, 0.1667], ["Si", 0.5, 0.25, 0.1667], ["Si", 0.75, 0.0, 0.1667], ["Si", 0.5, 0.75, 0.1667], ["Si", 0.75, 0.5, 0.1667], ["Si", 0.125, 0.125, 0.1251], ["Si", 0.375, 0.375, 0.1251], ["Si", 0.125, 0.625, 0.1251], ["Si", 0.375, 0.875, 0.1251], ["Si", 0.625, 0.125, 0.1251], ["Si", 0.875, 0.375, 0.1251], ["Si", 0.625, 0.625, 0.1251], ["Si", 0.875, 0.875, 0.1251], ["Si", 0.0027, 0.9928, 0.0832], ["Si", 0.2524, 0.2534, 0.0821], ["Si", 0.0032, 0.4977, 0.082], ["Si", 0.2507, 0.7505, 0.0826], ["Si", 0.4978, 0.9999, 0.0844], ["Si", 0.7516, 0.2492, 0.0835], ["Si", 0.4936, 0.502, 0.083], ["Si", 0.7496, 0.7508, 0.0835], ["Si", 0.1376, 0.3843, 0.0379], ["Si", 0.3798, 0.1246, 0.0412], ["Si", 0.1201, 0.8645, 0.0386], ["Si", 0.3658, 0.6224, 0.0391], ["Si", 0.622, 0.3753, 0.0431], ["Si", 0.8742, 0.1153, 0.043], ["Si", 0.6198, 0.8752, 0.0431], ["Si", 0.8715, 0.6221, 0.0419], ["Si", 0.0166, 0.2331, 0.0071], ["Si", 0.2307, 0.0177, 0.0033], ["Si", 0.0017, 0.7233, 0.9964], ["Si", 0.2259, 0.5404, 0.9873], ["Si", 0.5242, 0.2343, 0.0], ["Si", 0.7239, 0.0156, 0.0011], ["Si", 0.5191, 0.7267, 0.0026], ["Si", 0.7253, 0.5166, 0.0004], ["O", 0.2274, 0.0356, 0.5072], ["Mg", 0.1551, 0.4185, 0.557], ["O", 0.0074, 0.5793, 0.4593], ["O", 0.3475, 0.6984, 0.6103], ["Mg", 0.1744, 0.1948, 0.4891], ["Mg", 0.4173, 0.1407, 0.7918], ["O", 0.0481, 0.9593, 0.8141], ["O", 0.6705, 0.0475, 0.6644], ["O", 0.5366, 0.5819, 0.675], ["O", 0.1245, 0.1304, 0.9919], ["Mg", 0.5869, 0.1817, 0.7031], ["O", 0.5029, 0.5299, 0.7838], ["O", 0.7852, 0.4198, 0.5368], ["Mg", 0.0613, 0.968, 0.5231], ["Mg", 0.0933, 0.0892, 0.7076], ["O", 0.9929, 0.1781, 0.7511], ["O", 0.3745, 0.9106, 0.663], ["O", 0.2954, 0.2753, 0.4521], ["O", 0.9963, 0.4762, 0.6762], ["Mg", 0.7117, 0.2574, 0.5226], ["O", 0.0311, 0.6981, 0.7327], ["Mg", 0.9972, 0.1671, 0.5651], ["O", 0.7238, 0.4333, 0.6476], ["O", 0.7414, 0.9541, 0.9563], ["Mg", 0.1429, 0.5493, 0.7055], ["Mg", 0.2, 0.769, 0.7422], ["O", 0.0894, 0.7734, 0.8796], ["N", 0.6299, 0.6496, 0.4411], ["O", 0.8361, 0.7452, 0.5278], ["Mg", 0.1979, 0.0189, 0.7834], ["Mg", 0.1155, 0.2958, 0.7826], ["Mg", 0.8222, 0.4008, 0.6948], ["O", 0.2892, 0.5597, 0.5409], ["Mg", 0.9658, 0.4633, 0.9497], ["Mg", 0.5212, 0.0424, 0.5087], ["O", 0.0353, 0.468, 0.7966], ["Mg", 0.409, 0.1453, 0.8758], ["O", 0.8616, 0.6677, 0.8177], ["O", 0.2725, 0.2446, 0.902], ["Mg", 0.4691, 0.2682, 0.4651], ["N", 0.2897, 0.6701, 0.6985], ["Mg", 0.3359, 0.5186, 0.6031], ["O", 0.2732, 0.9924, 0.9557], ["Mg", 0.9478, 0.7625, 0.4782], ["Mg", 0.7922, 0.9145, 0.5521], ["Mg", 0.8248, 0.077, 0.7058], ["Mg", 0.7993, 0.3695, 0.5975], ["O", 0.039, 0.0646, 0.9025], ["Mg", 0.3631, 0.9985, 0.7132], ["O", 0.5816, 0.8209, 0.623], ["O", 0.7612, 0.1935, 0.8987], ["Mg", 0.2366, 0.8199, 0.8467], ["Mg", 0.8438, 0.2851, 0.7676], ["O", 0.4938, 0.4531, 0.4687], ["Mg", 0.7831, 0.1216, 0.6193], ["N", 0.2936, 0.537, 0.941], ["O", 0.7939, 0.8254, 0.4496], ["O", 0.2148, 0.3872, 0.6129], ["O", 0.4708, 0.7735, 0.959], ["O", 0.6585, 0.9362, 0.5126], ["O", 0.8282, 0.8833, 0.8786], ["O", 0.2632, 0.7145, 0.7969], ["O", 0.2408, 0.4417, 0.7424], ["Mg", 0.5466, 0.415, 0.6494], ["O", 0.0734, 0.7582, 0.6198], ["O", 0.1997, 0.9474, 0.7306], ["O", 0.0253, 0.4798, 0.8934], ["Mg", 0.1436, 0.0777, 0.8542], ["O", 0.5221, 0.0113, 0.8952], ["Mg", 0.3165, 0.2419, 0.6364], ["Mg", 0.9488, 0.6408, 0.6503], ["Mg", 0.6736, 0.5068, 0.8962], ["O", 0.261, 0.1813, 0.7641], ["O", 0.2752, 0.4467, 0.8392], ["Mg", 0.9726, 0.6929, 0.5672], ["Mg", 0.7486, 0.5926, 0.5516], ["N", 0.5808, 0.8184, 0.8084], ["Mg", 0.2802, 0.0262, 0.5662], ["O", 0.4877, 0.2875, 0.9565], ["O", 0.6701, 0.6814, 0.8982], ["Mg", 0.915, 0.8337, 0.7166], ["O", 0.3707, 0.887, 0.4319], ["Mg", 0.4908, 0.7653, 0.5746], ["Mg", 0.7013, 0.0215, 0.9016], ["O", 0.9268, 0.2443, 0.6167], ["O", 0.2408, 0.719, 0.4594], ["O", 0.7565, 0.1944, 0.4651], ["Mg", 0.7014, 0.616, 0.6492], ["Mg", 0.8077, 0.0122, 0.4763], ["Mg", 0.9219, 0.5027, 0.8436], ["O", 0.0391, 0.5478, 0.5422], ["Mg", 0.7348, 0.8759, 0.6474], ["Mg", 0.9198, 0.1747, 0.8684], ["O", 0.884, 0.3837, 0.4378], ["Mg", 0.7692, 0.2648, 0.9526], ["O", 0.5097, 0.0566, 0.7452], ["Mg", 0.516, 0.2496, 0.5765], ["O", 0.4058, 0.1187, 0.5984], ["Mg", 0.2358, 0.7358, 0.565], ["Mg", 0.7167, 0.7604, 0.8464], ["O", 0.9659, 0.9832, 0.6821], ["Mg", 0.4477, 0.6427, 0.9122], ["O", 0.5017, 0.0822, 0.4509], ["O", 0.652, 0.149, 0.9882], ["Mg", 0.6831, 0.2607, 0.8471], ["Mg", 0.2075, 0.5359, 0.7951], ["Mg", 0.6364, 0.9367, 0.7663], ["Mg", 0.2939, 0.2876, 0.7169], ["Mg", 0.9632, 0.8101, 0.8369], ["Mg", 0.1403, 0.6206, 0.9107], ["Mg", 0.4709, 0.909, 0.8476], ["O", 0.8102, 0.9523, 0.7504], ["Mg", 0.933, 0.5851, 0.7656], ["O", 0.0692, 0.2344, 0.8394], ["O", 0.8355, 0.6167, 0.6033], ["O", 0.7443, 0.4369, 0.8445], ["Mg", 0.6661, 0.7596, 0.4948], ["Mg", 0.9892, 0.896, 0.9128], ["Mg", 0.2319, 0.7807, 0.6522], ["O", 0.6318, 0.6298, 0.9881], ["Mg", 0.9145, 0.0524, 0.7876], ["Mg", 0.447, 0.6951, 0.7993], ["Mg", 0.1539, 0.6104, 0.4985], ["O", 0.1779, 0.2128, 0.6756], ["Mg", 0.0674, 0.3294, 0.6454], ["N", 0.3134, 0.0157, 0.8346], ["O", 0.5019, 0.4777, 0.8882], ["O", 0.5822, 0.6548, 0.538], ["Mg", 0.1716, 0.1359, 0.9341], ["O", 0.8966, 0.0442, 0.5288], ["O", 0.1262, 0.1321, 0.4285], ["O", 0.6916, 0.2213, 0.5825], ["O", 0.107, 0.0213, 0.5829], ["N", 0.0819, 0.6035, 0.9757], ["O", 0.5046, 0.2437, 0.8333], ["O", 0.9518, 0.2863, 0.9649], ["O", 0.7705, 0.4576, 0.9547], ["O", 0.8125, 0.1754, 0.816], ["O", 0.1032, 0.7863, 0.5239], ["Mg", 0.6836, 0.5205, 0.7917], ["N", 0.4472, 0.2874, 0.6808], ["Mg", 0.383, 0.3859, 0.9225], ["O", 0.9305, 0.7891, 0.958], ["O", 0.3679, 0.8678, 0.5452], ["Mg", 0.9484, 0.4223, 0.5099], ["Mg", 0.4685, 0.5146, 0.5282], ["Mg", 0.763, 0.7853, 0.9339], ["O", 0.3791, 0.7821, 0.8805], ["Mg", 0.28, 0.8723, 0.4915], ["O", 0.5296, 0.2203, 0.5182], ["O", 0.8119, 0.7393, 0.6778], ["Mg", 0.5045, 0.9941, 0.6329], ["Mg", 0.1572, 0.361, 0.8706], ["O", 0.9962, 0.9489, 0.4601], ["Mg", 0.4057, 0.9038, 0.9269], ["Mg", 0.0072, 0.9372, 0.6241], ["Mg", 0.447, 0.4224, 0.833], ["O", 0.7571, 0.238, 0.7166], ["O", 0.4828, 0.4247, 0.5884], ["Mg", 0.411, 0.5361, 0.7209], ["N", 0.0687, 0.2881, 0.5254], ["O", 0.8048, 0.4638, 0.7525], ["Mg", 0.4501, 0.7333, 0.662], ["O", 0.8365, 0.9512, 0.6068]]}, "definitions": "The barrier for holes is the channel's valence edge less the insulator's, and that for electrons is the insulator's conduction edge less the channel's. By our own rule, the glass's valence edge passes over one filled level for every 20 anions, which in oxides usually puts it 0.2 to 0.7 eV under the highest, and with nitrogen can put it further. Its conduction edge passes over up to as many empty levels that are spread over fewer than ten atoms.", "run_times": ["r²SCAN and HSE06 on the channel's crystal in our DFT code (8 atoms): 26 s on 16 vCPUs (Intel Xeon).", "melt, quench and vibrations of the glass with PET-MAD, 6 runs (133 atoms): 2,557 to 3,021 s each on 4 vCPUs (AMD EPYC).", "r²SCAN relaxation of the glass in our DFT code, 6 runs (133 atoms): 213 to 528 s each on 16 vCPUs (AMD EPYC).", "levels of the glass in our DFT code, once with HSE06 and twice with dielectric-dependent PBE0, 6 runs (133 atoms): 305 to 602 s each on 16 vCPUs (AMD EPYC).", "melt and quench of the insulator on the channel with PET-MAD, 10 runs (252 atoms): 583 to 1,284 s each on 16 vCPUs (AMD EPYC, Intel Xeon).", "r²SCAN relaxation of the stack in our DFT code, 10 runs (252 atoms): 87 to 250 s each on 16 vCPUs (AMD EPYC, Intel Xeon)."]}